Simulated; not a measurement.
{"formula": "Y4SiSeS2", "space_group": "P2/m", "property": "electric field gradients and quadrupole couplings", "method": {"name": "r²SCAN", "program": "dft", "known_error": "In our tests on 74 crystals, 83 quadrupole couplings of various elements lay typically 10% from the measured ones, and within 25% four times in five, though small ones can be far off."}, "notes": ["The gradients are for atoms at rest. Vzz is the tensor's principal value of largest size. A coupling is the size of eQVzz/h, for the isotope's tabulated quadrupole moment Q (Stone, IAEA, INDC(NDS)-0833, 2021). A site's number counts its element's sites in the structure's order."], "caution": "Some of these results are doubtful; see the notes after them.", "structure": {"cell": {"a": 6.926, "b": 4.012, "c": 7.002, "beta": 109.35}, "sites": [["Y", "2m", 0.256, 0, 0.7643], ["Y", "2n", 0.249, 0.5, 0.2413], ["Si", "1a", 0, 0, 0], ["Se", "1f", 0, 0.5, 0.5], ["S", "1e", 0.5, 0.5, 0], ["S", "1g", 0.5, 0, 0.5]], "relaxed_in": "r²SCAN", "starting_structure": "a calculated one from the Alexandria database"}, "values": {"sites": {"Y1": {"Vzz_1e21_V_per_m2": -3.97, "asymmetry": 0.05}, "Y2": {"Vzz_1e21_V_per_m2": 4.0, "asymmetry": 0.33}, "Si": {"Vzz_1e21_V_per_m2": 0.15, "asymmetry": 0.68}, "Se": {"Vzz_1e21_V_per_m2": -2.63, "asymmetry": 0.93}, "S1": {"Vzz_1e21_V_per_m2": -1.44, "asymmetry": 0.41, "Vzz_axis": "along a", "isotope": "33S", "quadrupole_coupling_size_MHz": 2.42, "highest_NQR_line_MHz": 1.24}, "S2": {"Vzz_1e21_V_per_m2": -1.37, "asymmetry": 0.28, "Vzz_axis": "at 46° to its shortest bond (to Y)", "isotope": "33S", "quadrupole_coupling_size_MHz": 2.3, "highest_NQR_line_MHz": 1.17}}}, "ground_state": {"method": "r²SCAN", "program": "dft", "energy_above_hull_meV_per_atom": 21, "magnetic_order": "none"}, "notes_on_the_results": {"notes": ["By Löwdin's projections, S1's p orbital along the axis of Vzz holds 1.58 electrons, and the two across it 1.58 each on average; S2's p orbital along the axis of Vzz holds 1.61 electrons, and the two across it 1.60 each on average. These counts move charge from anions to cations, so they compare only between sites with like neighbours, and to about 0.03 electron. In our tests an imbalance of under 0.2 electron followed the gradient poorly.", "At Y1, Y2, Si and Se, a coarser mesh of k-points may change the gradient by up to a quarter, or by 0.04 × 10²¹ V/m² where it is small.", "Where the asymmetry is near 1, Vzz's sign and axis say little."]}, "run_times": {"this_property": ["r²SCAN single point with electric field gradients, 2 runs (8 atoms): 12 s (1,008 k-points) and 25 s (2,000 k-points) on 16 vCPUs (AMD EPYC).", "r²SCAN single point (8 atoms, 432 k-points): 11 s on 16 vCPUs (AMD EPYC).", "Together these used 13 vCPU-minutes."]}}